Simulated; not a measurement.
{"material": "amorphous Si₈₈Li₁₂ oxide", "family": "silicate glasses and oxynitrides", "design": {"base": "Si", "second": "Li", "second_percent": 12, "third": null, "third_percent": 0, "fourth": null, "fourth_percent": 0, "nitrogen": 0}, "nominal_atomic_percent": {"Li": 4.26, "O": 64.54, "Si": 31.21}, "method": "One cell of this glass, which learned potentials quenched from the melt and DFT then relaxed. One cell's values scatter about the glass's. Springs kept the hot anions from pairing. So fast a quench leaves more disorder than a real glass has, and the composition may really crystallise or unmix. VASP then calculated the cells in r²SCAN+rVV10 at one k-point, without spin. A cell counts as relaxed if no force is over 0.15 eV/Å. A learned potential proposes how the ions follow a strain or a field, and directions in which it slides are pinned. That can leave one cell's modulus a fifth too high. The moduli are Voigt's averages, an upper bound. Neighbours are counted within 1.32 times the cation's usual distance to its three nearest anions, and their means are over the cations. The mean bond length averages each kind of bond's median. The formation energy is from the elements' crystals and molecules, whose runs had their own cutoff and k-meshes, with no correction. The electrons' responses are plain r²SCAN's. The spectrum is of independent electrons on a finer mesh, with the empty bands raised by HSE06's shift. Tauc's line is fitted where α is 30,000 to 200,000 per cm, and no gap is given where it ends well below the cells' lowest transitions. The index is at 633 nm, from ε∞ in a finite field, with that spectrum's dispersion.", "check_against_measurements": {"summary": "Against measurements on dense films and bulk glasses of oxides and oxynitrides, this method's mean error, and its root-mean-square error in a change, were: density 1% low and 5% (45 cases); Young's modulus 18% low and 21% (29 cases); index 1% high and 3% (34 cases); dielectric constant κ 3% low and 37% (76 cases); Tauc gap 13% low and 23% (31 cases, and 1 with no value). Over amorphous materials of all sorts, they were 1% high and 2% for 50 bond lengths, and 1% high and 13% for 53 coordination numbers. No formation energy or thermal conductivity was compared.", "properties": {"density": {"bar": "met", "least_change_taken_as_resolved": "12%"}, "Young's modulus": {"bar": "missed, with an error in a change of 21% (23% among films), against a bar of 11% and 64% for predicting no change", "least_change_taken_as_resolved": "26%"}, "refractive index": {"bar": "missed, with an error in a change of 4.1% among films, against a bar of 3.5% and 19% for predicting no change", "least_change_taken_as_resolved": "7%"}, "dielectric constant κ": {"bar": "missed, with an error in a change of 37% (45% among films), against a bar of 15% and 90% for predicting no change", "least_change_taken_as_resolved": "57%"}, "Tauc gap": {"bar": "missed, with an error in a change of 23%, against a bar of 9% and 39% for predicting no change", "least_change_taken_as_resolved": "26%"}, "mean bond length": {"bar": "missed, with an error in a change of 2.7% among films, against a bar of 2% and 22% for predicting no change", "least_change_taken_as_resolved": "4%"}, "mean coordination number": {"bar": "missed, with an error in a change of 13% (15% among films), against a bar of 10% and 69% for predicting no change", "least_change_taken_as_resolved": "17%"}}}, "atoms_in_the_cell": {"Li": 4, "O": 64, "Si": 31}, "density_g_per_cm3": 2.234, "youngs_modulus_gpa": 47.038, "mean_coordination": 3.971, "mean_bond_length_angstrom": 1.664, "formation_energy_ev_per_atom": -2.955, "static_dielectric_constant": 4.435, "refractive_index": 1.474, "tauc_gap_ev": 7.729, "bulk_modulus_gpa": 15.199, "shear_modulus_gpa": 23.897, "electronic_dielectric_constant": 2.151, "hse06_gap_between_levels_at_gamma_ev": 5.483, "failures": [], "structure_from_the_learned_potential": {"cubic_cell_side_angstrom": 11.338, "positions_angstrom": {"Li": [[9.847, 11.225, 3.515], [6.867, 6.608, 8.145], [10.662, 10.225, 1.052], [6.577, 10.34, 2.805]], "O": [[8.045, 3.823, 2.776], [2.043, 10.955, 4.456], [6.589, 1.817, 1.935], [4.588, 7.163, 9.769], [3.67, 5.451, 0.317], [5.291, 8.912, 7.709], [4.539, 8.285, 5.227], [3.507, 7.554, 2.921], [8.883, 7.998, 4.801], [6.037, 1.464, 10.663], [0.324, 8.558, 9.25], [8.981, 6.56, 0.066], [9.838, 1.301, 6.887], [5.093, 9.653, 10.237], [10.405, 2.581, 1.327], [9.924, 3.878, 7.132], [3.712, 2.838, 0.992], [9.549, 9.098, 10.743], [0.429, 10.96, 6.464], [0.06, 10.847, 10.613], [7.931, 7.601, 9.161], [6.669, 10.82, 0.827], [1.289, 1.998, 5.504], [6.177, 2.543, 8.283], [1.266, 7.042, 7.356], [1.169, 4.658, 6.089], [10.576, 1.967, 10.133], [8.873, 5.376, 4.722], [2.471, 9.869, 2.106], [11.055, 4.954, 0.35], [4.906, 3.749, 10.197], [1.425, 3.566, 1.852], [9.328, 10.329, 5.838], [2.335, 1.12, 2.439], [6.803, 9.475, 5.597], [2.889, 0.46, 6.868], [4.716, 5.737, 4.326], [2.028, 6.564, 9.8], [1.351, 1.035, 8.859], [5.67, 3.358, 3.852], [2.883, 8.808, 8.74], [7.72, 2.758, 6.258], [4.993, 9.191, 1.562], [10.018, 10.464, 8.401], [3.952, 1.434, 9.162], [7.628, 4.746, 8.014], [7.127, 8.382, 0.24], [9.397, 6.486, 7.009], [2.986, 7.968, 0.4], [0.084, 10.934, 2.574], [2.596, 2.985, 7.535], [6.484, 6.914, 6.44], [5.841, 4.269, 1.342], [1.559, 1.619, 0.025], [10.58, 4.617, 2.933], [8.497, 1.217, 0.192], [8.244, 10.26, 3.507], [3.35, 3.593, 5.05], [5.527, 4.191, 6.364], [9.998, 5.369, 9.267], [2.416, 6.713, 5.073], [11.149, 6.719, 5.151], [9.702, 2.836, 4.657], [8.822, 3.831, 10.983]], "Si": [[4.825, 4.249, 4.91], [8.27, 9.5, 4.907], [5.838, 8.312, 6.257], [4.492, 8.664, 9.058], [4.535, 4.099, 0.397], [9.543, 2.412, 11.3], [9.336, 2.668, 6.237], [3.333, 6.735, 10.747], [9.688, 5.236, 10.839], [3.461, 8.657, 1.778], [2.086, 3.336, 6.022], [1.642, 11.038, 2.876], [6.937, 1.041, 0.562], [11.23, 3.964, 1.625], [2.249, 2.266, 1.34], [9.543, 6.688, 5.412], [6.529, 3.349, 2.497], [2.729, 1.477, 8.126], [1.151, 6.282, 5.933], [5.251, 2.306, 9.556], [10.225, 11.075, 6.916], [5.947, 9.462, 0.264], [9.231, 5.148, 7.872], [9.278, 4.152, 3.772], [6.747, 3.606, 7.22], [3.829, 7.09, 4.427], [8.361, 7.883, 10.618], [1.626, 7.75, 8.749], [0.563, 1.037, 10.25], [10.628, 9.699, 9.679], [1.664, 0.414, 5.788]]}}, "structure_relaxed_by_dft": {"cubic_cell_side_angstrom": 11.264, "positions_angstrom": {"Li": [[9.76, 0.357, 3.359], [6.866, 6.681, 8.011], [10.55, 10.081, 1.179], [6.581, 10.463, 2.951]], "O": [[8.026, 3.783, 2.73], [2.02, 10.789, 4.44], [6.551, 1.785, 1.926], [4.574, 7.109, 9.668], [3.667, 5.42, 0.301], [5.288, 8.835, 7.595], [4.421, 8.187, 5.167], [3.366, 7.496, 2.846], [8.827, 8.014, 4.68], [6.102, 1.453, 10.556], [0.317, 8.482, 9.223], [8.908, 6.478, 0.105], [9.739, 1.282, 6.822], [5.08, 9.592, 10.132], [10.383, 2.568, 1.382], [9.85, 3.871, 7.074], [3.766, 2.818, 1.021], [9.506, 9.018, 10.788], [0.349, 10.815, 6.414], [0.132, 10.725, 10.693], [7.93, 7.587, 9.118], [6.613, 10.726, 0.857], [1.253, 1.913, 5.476], [6.144, 2.521, 8.171], [1.2, 7.007, 7.259], [1.109, 4.573, 6.07], [10.567, 1.914, 10.115], [8.753, 5.358, 4.675], [2.342, 9.81, 2.017], [11.026, 4.908, 0.335], [4.882, 3.701, 10.102], [1.481, 3.568, 1.891], [9.078, 10.115, 6.138], [2.406, 1.122, 2.507], [6.65, 9.452, 5.323], [2.851, 0.361, 6.836], [4.653, 5.68, 4.2], [2.024, 6.458, 9.657], [1.378, 0.932, 8.86], [5.628, 3.315, 3.805], [2.865, 8.732, 8.626], [7.66, 2.791, 6.147], [4.873, 9.129, 1.518], [9.997, 10.505, 8.519], [3.974, 1.355, 9.099], [7.559, 4.755, 7.943], [7.05, 8.288, 0.274], [9.32, 6.492, 6.946], [2.893, 7.915, 0.317], [0.058, 11.012, 2.581], [2.575, 2.896, 7.494], [6.533, 6.926, 6.265], [5.871, 4.265, 1.294], [1.62, 1.6, 0.086], [10.54, 4.652, 2.921], [8.512, 1.145, 0.274], [8.326, 10.441, 3.589], [3.296, 3.538, 5.005], [5.456, 4.215, 6.299], [9.936, 5.346, 9.206], [2.355, 6.567, 4.994], [11.029, 6.648, 5.064], [9.675, 2.821, 4.596], [8.788, 3.762, 10.923]], "Si": [[4.76, 4.211, 4.838], [8.229, 9.52, 4.893], [5.779, 8.277, 6.098], [4.477, 8.606, 8.948], [4.548, 4.078, 0.376], [9.533, 2.361, 0.011], [9.274, 2.661, 6.175], [3.305, 6.672, 10.626], [9.638, 5.177, 10.776], [3.342, 8.602, 1.705], [2.042, 3.261, 5.989], [1.618, 10.992, 2.871], [6.931, 1.003, 0.565], [11.213, 3.961, 1.64], [2.306, 2.258, 1.394], [9.423, 6.689, 5.34], [6.505, 3.328, 2.463], [2.727, 1.39, 8.09], [1.085, 6.194, 5.865], [5.257, 2.263, 9.466], [10.107, 10.982, 6.974], [5.882, 9.384, 0.27], [9.164, 5.15, 7.811], [9.234, 4.155, 3.734], [6.687, 3.618, 7.131], [3.733, 7.007, 4.33], [8.311, 7.817, 10.6], [1.598, 7.68, 8.656], [0.621, 0.977, 10.268], [10.59, 9.631, 9.731], [1.616, 0.323, 5.767]]}}, "run_times": ["melt and quench on the learned potential PET-MAD-S 1.6 (with VASP's single points, to correct its pressure), 6 runs (99 to 102 atoms): 6,516 to 7,664 s each on 4 vCPUs (AMD EPYC, Intel Xeon).", "r²SCAN+rVV10 relaxation in VASP, 6 runs (99 to 102 atoms): 218 to 592 s each on 16 vCPUs (AMD EPYC, Intel Xeon).", "r²SCAN response to a field in VASP, 4 runs (99 atoms): 587 to 1,632 s each on 16 vCPUs (AMD EPYC, Intel Xeon).", "r²SCAN response to a field in VASP (again, by damped steps, as the Born charges had missed their sum rule), 3 runs (99 atoms): 916 to 1,562 s each on 16 vCPUs (AMD EPYC, Intel Xeon).", "r²SCAN+rVV10 force constants in VASP, 4 runs (99 atoms): 451 to 1,027 s each on 16 vCPUs (AMD EPYC, Intel Xeon).", "r²SCAN+rVV10 elastic constants in VASP, 6 runs (99 to 102 atoms): 523 to 1,128 s each on 16 vCPUs (AMD EPYC, Intel Xeon).", "HSE06 levels in VASP, 4 runs (99 atoms): 113 to 153 s each on 16 vCPUs (AMD EPYC, Intel Xeon).", "r²SCAN optical spectrum in VASP, 4 runs (99 atoms): 320 to 1,031 s each on 16 vCPUs (AMD EPYC, Intel Xeon)."]}